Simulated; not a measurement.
{"formula": "YCu2Sb2O4S2", "space_group": "I4/mmm", "property": "Bader charges", "method": {"name": "r²SCAN+rVV10, with Bader's analysis of the density", "program": "our DFT code", "known_error": "In our tests on over 100 crystals, our DFT code's and VASP's mean charges of an element differed by 0.01 e in the median, and by about 0.3 e at most, in perchlorates, where our DFT code's match a calculation with all the electrons."}, "notes": ["A Bader charge is not an oxidation state: in a salt it's usually smaller, and in an alloy it also counts how the atoms share the space.", "Our own script averages the atoms' charges, and gives any maximum of the density on a bond between two like atoms of a non-metal or metalloid to those atoms.", "Electrons between the atoms, as in an electride, count as an atom's unless the density has a maximum there.", "The values leave out spin–orbit coupling."], "values": {"mean_charges_e": {"Y": 2.27, "Cu": 0.55, "Sb": 1.91, "O": -1.36, "S": -0.87}, "mean_basin_volumes_Å3": {"Y": 11.7, "Cu": 11.6, "Sb": 17.5, "O": 12.7, "S": 21.7}}, "structure": {"cell": {"a": 3.743, "c": 23.435}, "sites": [["Y", "2a", 0, 0, 0], ["Cu", "4d", 0, 0.5, 0.25], ["Sb", "4e", 0, 0, 0.3952], ["O", "8g", 0, 0.5, 0.0599], ["S", "4e", 0, 0, 0.1909]], "relaxed_in": "r²SCAN+rVV10", "starting_structure": "a calculated one from the Alexandria database"}, "ground_state": {"method": "r²SCAN+rVV10", "program": "our DFT code", "energy_above_hull_meV_per_atom": 31, "magnetic_order": "none"}, "notes_on_the_results": {"notes": ["The remaining notes are on the crystal's structure and ground state.", "The ground state's Fermi level lies about 0.3 eV below a gap of about 0.3 eV, with 1 hole between them for every 11 atoms."]}, "run_times": {"this_property": ["Our DFT code, r²SCAN+rVV10 single point with Bader charges (11 atoms, 675 k-points): 21 s on 16 vCPUs (Intel Xeon)."]}}